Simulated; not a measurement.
{"film": "amorphous TiO₂", "guest": "Pt", "method": "Plane-wave PAW DFT in our DFT code, at Γ, in fixed periodic cells with one added atom of the guest. Many starts were proposed by a learned potential, and r²SCAN found every structure here, with a cutoff of 330 eV, coarse grids and a held total spin. Energies are single points at those structures, with a free spin and the program's search for lower electronic states, in r²SCAN, r²SCAN+rVV10 and PBEsol at 570 eV, and in HSE06 and DD-PBE0 at 510 eV. (The cutoffs are smooth, and the program's warnings quote their upper ends, 10% higher.) Another method may prefer another site, spin or path than r²SCAN's. DD-PBE0 is PBE0 with 1/ε∞ of exact exchange, here 0.18. A full shell with a wide gap was tested for a magnetic state only in r²SCAN. There is no spin–orbit coupling, and no thermal or zero-point term. A cell's highest filled and lowest empty Kohn–Sham levels are given where they lie at the guest, shifted for its images, which can put them outside the gap.", "cells": "The film is modelled by 6 periodic cells, with no surface, which were chosen from 8 for a low energy and a wide gap. First the learned potential PET-MAD-S 1.6 quenched them from the melt at a median rate of about 50 K/ps, with springs to keep hot anions from pairing. r²SCAN, in an earlier build of our DFT code, then aged each by keeping whichever of over 100 local disturbances lowered it, and r²SCAN+rVV10 relaxed it to zero stress. This record uses 3 of them.", "check_against_measurements": "We found no measured energy of solution or charge level to check these against. Ten ions' bonds in silica, two silicate glasses and As₂Se₃ were a mean of 3.7% from those in X-ray absorption, and mostly too long, which missed our mark of 3%. The measured ions have compensating charges nearby, which these lack, and six are in a glass of another composition.", "known_errors": "Cells scatter by a median 0.14 eV, and in 10 trials another seed's first search moved the stablest energy by a mean of 0.15 eV (each about 6% of a typical one), and at worst by 0.65 eV. In cells four times as large, 9 energies at charge +1 moved by a mean of 0.02 eV (about 1%), 16 at +2 by 0.10 eV (2%), and 10 at higher charges by 0.25 eV (5%), and at worst by 0.53 eV. About a tenth of charged sites have a potential that is centred away from the guest, and can be further off. VASP's r²SCAN, at the same structures, differed from 21 energies of solution by a mean of 0.04 eV (1.5%). A search twice as hard found a site over 0.1 eV lower for 16 of 81 charges, and ended that much higher for 3. Real films have rarer and deeper sites, and other defects, than a few small cells do, and their density may differ.", "film_alone": {"atoms_in_a_cell": {"O": 72, "Ti": 36}, "density_g_per_cm3": 3.83, "r²SCAN_permittivity_at_Γ_as_a_median_of_three_cells": {"static": 33.0, "optical": 5.44}, "gap_at_Γ_eV": {"r²SCAN": 3.01, "r²SCAN+rVV10": 3.01, "PBEsol": 2.63, "HSE06": 4.2, "DD-PBE0": 4.3}}, "definitions": "An energy of solution is that of moving one atom from its own crystal (fcc Pt, relaxed in each semilocal method on a dense mesh), or from the vacuum, to the lowest site found in a cell. Any electrons go to or from the middle of that method's gap. A real contact sets another Fermi level, and each eV higher adds the charge × 1 eV, so a negative energy needn't mean that the metal dissolves. A charge is the whole cell's, and needn't be the guest's oxidation state. Its images are corrected by Kumagai and Oba's scheme. Charges from −1 to +4 were tried. A learned potential relaxed over 100 starts in a cell, in its voids and its bonds, and at each charge r²SCAN relaxed the lowest few and some others. In cell 1 r²SCAN also started from low sites found there for Rh, Co and In. In cell 2 r²SCAN also started from low sites found there for Ag, Au and Ga. In cell 3 r²SCAN also started from low sites found there for Cr, Co and Mn. The guest replaces no atom, so a slow reaction with the film could end lower. A charge has values only if r²SCAN leaves no loose electron, hole or spin in the film in at least half of the cells, though the film's own bonds may take up or give a pair of electrons. A level under 0 or over the gap lies in a band. Two of the film's atoms count as bonded up to 0.33 Å over their covalent radii's sum, unless both are Si, Ge, B or P and they share two or more N, O or C neighbours. A bond is listed as broken or made only if their distance also changes by over 0.5 Å, and a metal's contacts with metals, Si or Ge aren't listed.", "stablest_charge_at_mid-gap": {"r²SCAN": "+2", "r²SCAN+rVV10": "+2", "PBEsol": "+2", "HSE06": "+2", "DD-PBE0": "+2"}, "its_mean_energy_of_solution_eV": {"from_its_crystal": {"r²SCAN": 0.34, "r²SCAN+rVV10": 0.26, "PBEsol": 0.52}, "from_the_free_atom": {"r²SCAN": -5.33, "r²SCAN+rVV10": -5.85, "PBEsol": -5.9, "HSE06": -4.85, "DD-PBE0": -4.79}}, "references'_moments_μB": {"the_free_atom": 2.0}, "mean_charge_levels_over_the_valence_edge_eV": {"r²SCAN": {"+4/+2": 1.35, "+2/0": 2.31}, "r²SCAN+rVV10": {"+4/+2": 1.35, "+2/0": 2.3}, "PBEsol": {"+4/+2": 1.16, "+2/0": 2.08}, "HSE06": {"+4/+2": 2.0, "+2/0": 3.14}, "DD-PBE0": {"+4/+2": 2.03, "+2/0": 3.1}}, "methods_agree_on": {"the_stablest_charge": true, "the_sign_from_its_crystal": true, "the_sign_from_the_free_atom": true}, "by_charge": {"0": {"mean_from_its_crystal_eV": {"r²SCAN": 1.96, "r²SCAN+rVV10": 1.85, "PBEsol": 2.04}, "mean_from_the_free_atom_eV": {"r²SCAN": -3.71, "r²SCAN+rVV10": -4.26, "PBEsol": -4.37, "HSE06": -2.76, "DD-PBE0": -2.88}, "r²SCAN_lowest_sites": {"cell 1": {"from_its_crystal_eV": 2.15, "film's_bonds_changed": "none", "neighbours_Å": "O 1.98, O 1.99", "guest's_Bader_charge_e": 0.24, "cell's_moment_μB": 0, "highest_filled_level": {"over_the_film's_valence_edge_eV": 1.97, "share_on_the_guest": 0.74}, "atoms_within_3.6_Å_of_the_guest_xyz": "O -0.33 0.34 -1.92; O 0.53 -0.42 1.87; Ti -0.30 -1.51 -2.07; O 2.05 2.38 0.28; O -1.93 -0.20 2.50; O -0.44 -3.02 -0.88; O 1.57 -1.96 -1.96; O -2.70 1.57 0.70; O 2.91 0.39 -1.39; O -0.97 -2.66 1.64; O 2.31 -2.19 0.80; Ti -1.39 1.73 -2.53; Ti 2.14 -1.31 2.38; Ti -0.20 0.23 3.47; Ti 1.45 -3.23 -0.39"}, "cell 2": {"from_its_crystal_eV": 1.97, "film's_bonds_changed": "none", "neighbours_Å": "O 2.00, O 2.09, Ti 2.55", "guest's_Bader_charge_e": 0.16, "cell's_moment_μB": 0, "highest_filled_level": {"over_the_film's_valence_edge_eV": 1.19, "share_on_the_guest": 0.6}, "atoms_within_3.6_Å_of_the_guest_xyz": "O 1.60 1.09 0.50; O -1.53 -1.20 -0.77; Ti -0.93 0.14 2.37; O 0.41 0.10 -2.64; O 0.59 -2.47 -1.29; Ti 2.49 -0.42 1.42; O -1.50 1.88 1.63; Ti -0.47 -1.41 -2.53; O -1.16 -1.88 2.09; Ti 1.25 2.78 -0.26; O 1.00 -0.92 2.75; O -0.57 3.01 -0.60; O -2.65 1.27 -1.13; Ti -1.26 -2.92 0.19; O 2.54 -1.99 0.47; Ti -2.46 2.48 0.15; O 0.24 1.51 3.17; O 2.85 -0.47 -2.03"}, "cell 3": {"from_its_crystal_eV": 1.75, "film's_bonds_changed": "none", "neighbours_Å": "O 1.98, O 2.01, Ti 2.94", "guest's_Bader_charge_e": 0.15, "cell's_moment_μB": 0, "highest_filled_level": {"over_the_film's_valence_edge_eV": 1.28, "share_on_the_guest": 0.59}, "atoms_within_3.6_Å_of_the_guest_xyz": "O 0.57 -0.80 1.71; O -0.59 0.49 -1.86; Ti 1.17 0.00 -2.41; Ti 2.23 0.12 1.61; O -0.54 -2.83 -0.29; Ti -0.30 -2.43 1.55; O -2.46 -1.15 -1.05; Ti 0.63 2.63 1.15; O 2.35 1.72 0.45; O -2.04 -1.56 1.46; O -0.78 2.00 2.28; O 0.39 3.05 -0.67; O 2.69 -0.54 -1.56; O 0.70 -1.79 -2.73; Ti -2.25 -0.14 -2.64; O -2.18 2.68 0.31; O 1.56 1.52 2.75; O 3.00 -1.77 0.84"}}}, "+2": {"mean_from_its_crystal_eV": {"r²SCAN": 0.34, "r²SCAN+rVV10": 0.26, "PBEsol": 0.52}, "mean_from_the_free_atom_eV": {"r²SCAN": -5.33, "r²SCAN+rVV10": -5.85, "PBEsol": -5.9, "HSE06": -4.85, "DD-PBE0": -4.79}, "r²SCAN_lowest_sites": {"cell 1": {"from_its_crystal_eV": 0.4, "charge_correction_in_that_eV": 0.05, "film's_bonds_changed": "none", "neighbours_Å": "O 1.96, O 1.98, O 1.99, O 2.00", "guest's_Bader_charge_e": 0.9, "cell's_moment_μB": 0, "highest_filled_level": {"over_the_film's_valence_edge_eV": 0.4, "share_on_the_guest": 0.49}, "atoms_within_3.6_Å_of_the_guest_xyz": "O 1.12 -0.81 -1.38; O -0.18 -1.94 0.35; O -1.32 0.62 1.35; O 0.18 1.91 -0.54; Ti -1.84 -1.25 1.42; Ti -1.31 1.90 -1.67; O 2.82 1.23 -0.34; Ti 2.96 -0.48 -0.79; Ti 0.17 -2.67 -1.64; O -0.65 0.43 -3.08; Ti 1.22 -2.44 1.64; Ti -1.34 2.50 1.54; O -1.66 -1.78 -2.13; O -3.13 -1.15 0.17; O 2.74 -1.85 0.52; O 0.51 2.60 2.14; O -2.74 0.75 -1.88; O -0.18 -1.84 2.89; Ti 1.96 2.64 -1.13; O -2.20 2.70 -0.21; Ti 1.17 -0.12 -3.36"}, "cell 2": {"from_its_crystal_eV": 0.3, "charge_correction_in_that_eV": 0.06, "film's_bonds_changed": "none", "neighbours_Å": "O 2.01, O 2.05, O 2.06, O 2.11", "guest's_Bader_charge_e": 0.94, "cell's_moment_μB": 0, "highest_filled_level": {"over_the_film's_valence_edge_eV": 0.71, "share_on_the_guest": 0.55}, "atoms_within_3.6_Å_of_the_guest_xyz": "O -1.46 -1.38 0.17; O -0.35 -0.56 -1.94; O 1.52 1.26 -0.58; O 0.33 0.44 2.04; Ti -1.01 -2.56 -1.16; O 2.42 -1.01 -1.59; O 0.82 -2.93 -0.82; Ti -2.20 0.15 -2.25; O -3.15 0.44 -0.76; Ti -1.21 0.76 3.00; Ti 3.29 0.42 -0.38; Ti 1.41 -0.36 -3.06; O -2.21 1.88 1.95; O 1.30 2.79 1.66; O -2.42 -0.60 2.46; Ti -3.41 -0.37 0.83; O 3.12 0.54 1.67"}, "cell 3": {"from_its_crystal_eV": 0.31, "charge_correction_in_that_eV": 0.08, "film's_bonds_changed": "none", "neighbours_Å": "O 1.97, O 1.98, O 2.01, O 2.03", "guest's_Bader_charge_e": 0.9, "cell's_moment_μB": 0, "highest_filled_level": {"over_the_film's_valence_edge_eV": 0.46, "share_on_the_guest": 0.45}, "atoms_within_3.6_Å_of_the_guest_xyz": "O -1.43 -1.26 0.46; O -0.09 -0.21 -1.96; O 1.60 1.07 -0.56; O -0.05 0.70 1.90; Ti 0.27 1.81 -1.80; Ti -1.16 -0.79 2.37; Ti 2.87 -0.31 -0.11; O -1.46 2.14 -1.45; O 2.47 -0.18 1.73; O 2.07 -1.61 -1.63; O 0.56 -1.80 2.63; Ti 0.20 -1.89 -2.65; O -3.26 0.43 -0.40; Ti 1.45 1.77 2.46; Ti -2.88 -1.55 -0.83; O -1.51 -2.39 -2.07; O -2.81 0.11 2.15"}}}, "+3": {"mean_from_its_crystal_eV": {"r²SCAN": 0.73, "r²SCAN+rVV10": 0.63, "PBEsol": 1.01}, "mean_from_the_free_atom_eV": {"r²SCAN": -4.94, "r²SCAN+rVV10": -5.48, "PBEsol": -5.41, "HSE06": -4.4, "DD-PBE0": -4.33}, "r²SCAN_lowest_sites": {"cell 1": {"from_its_crystal_eV": 0.83, "charge_correction_in_that_eV": 0.15, "film's_bonds_changed": {"broken": {"Ti–O": 3}, "made": {"Ti–O": 3}}, "neighbours_Å": "O 1.98, O 1.99, O 2.00, O 2.05, O 2.27", "guest's_Bader_charge_e": 1.28, "cell's_moment_μB": 1.0, "guest's_Hirshfeld_moment_μB": 0.55, "highest_filled_level": {"over_the_film's_valence_edge_eV": 0.44, "share_on_the_guest": 0.41}, "lowest_empty_level": {"over_the_film's_valence_edge_eV": 1.79, "share_on_the_guest": 0.48}, "atoms_within_3.6_Å_of_the_guest_xyz": "O 0.06 1.60 1.16; O -1.62 -0.61 0.98; O 1.51 0.88 -0.97; O -0.36 -1.67 -1.13; O 1.82 -1.28 0.44; O -1.05 1.75 -1.78; Ti -1.83 -2.35 0.14; Ti -1.20 2.74 0.13; Ti 0.84 -1.54 -2.52; Ti 1.21 -2.10 1.90; O 1.12 -0.53 2.91; Ti 0.82 2.14 -2.20; Ti 1.47 1.50 2.43; O 0.42 0.15 -3.18; O -0.45 -2.84 1.49; O -2.78 1.67 0.45; Ti 3.25 0.04 -0.42; O 3.00 0.73 1.51; Ti -2.88 0.34 1.98; O 0.40 3.41 -0.83; O 2.55 -1.36 -2.06"}, "cell 2": {"from_its_crystal_eV": 0.55, "charge_correction_in_that_eV": 0.28, "film's_bonds_changed": "none", "neighbours_Å": "O 1.99, O 2.03, O 2.04, O 2.06, O 2.35, O 2.56", "guest's_Bader_charge_e": 1.39, "cell's_moment_μB": 1.0, "guest's_Hirshfeld_moment_μB": 0.63, "highest_filled_level": {"over_the_film's_valence_edge_eV": 0.54, "share_on_the_guest": 0.44}, "lowest_empty_level": {"over_the_film's_valence_edge_eV": 1.95, "share_on_the_guest": 0.53}, "atoms_within_3.6_Å_of_the_guest_xyz": "O -0.47 -0.73 -1.79; O 0.36 0.71 1.86; O 0.92 -1.80 0.24; O -0.38 2.00 -0.34; O 1.78 0.35 -1.48; O -1.87 -0.90 1.51; O 2.77 0.02 0.77; Ti -0.31 2.68 1.39; Ti 2.74 -1.32 -0.57; Ti 1.02 -0.61 -2.96; O -1.48 -2.88 -0.59; Ti -0.63 2.36 -2.27; Ti 2.17 0.38 2.52; O -2.01 1.92 1.94; O -2.13 1.27 -2.35; Ti -1.78 0.23 2.92; Ti 0.21 -3.49 0.28"}, "cell 3": {"from_its_crystal_eV": 0.81, "charge_correction_in_that_eV": 0.15, "film's_bonds_changed": {"broken": {"Ti–O": 4}, "made": {"Ti–O": 7}}, "neighbours_Å": "O 1.87, O 1.97, O 1.99, O 2.00", "guest's_Bader_charge_e": 1.29, "cell's_moment_μB": 1.0, "guest's_Hirshfeld_moment_μB": 0.5, "highest_filled_level": {"over_the_film's_valence_edge_eV": 0.46, "share_on_the_guest": 0.5}, "lowest_empty_level": {"over_the_film's_valence_edge_eV": 1.27, "share_on_the_guest": 0.45}, "atoms_within_3.6_Å_of_the_guest_xyz": "O -1.78 -0.60 0.01; O -0.49 1.74 -0.79; O 0.55 -1.81 0.62; O 1.94 0.31 0.37; O -1.64 0.79 2.36; O -0.40 0.55 -2.93; Ti 2.13 -1.64 1.52; O 1.87 -1.13 -2.27; Ti 3.01 -0.23 -1.21; O 1.26 2.74 1.30; Ti -3.01 0.37 1.27; Ti -2.45 -2.03 -1.14; O -1.13 -2.18 -2.33; O 2.30 1.50 -2.00; Ti 0.07 3.43 0.14; O -3.14 1.35 -0.60; Ti -2.02 1.50 -2.41; Ti 2.56 1.60 1.91; Ti 0.66 2.01 -2.89"}}}, "+4": {"mean_from_its_crystal_eV": {"r²SCAN": 0.64, "r²SCAN+rVV10": 0.55, "PBEsol": 0.82}, "mean_from_the_free_atom_eV": {"r²SCAN": -5.03, "r²SCAN+rVV10": -5.56, "PBEsol": -5.59, "HSE06": -4.66, "DD-PBE0": -4.55}, "r²SCAN_lowest_sites": {"cell 1": {"from_its_crystal_eV": 0.76, "charge_correction_in_that_eV": 0.31, "film's_bonds_changed": {"broken": {"Ti–O": 3}, "made": {"Ti–O": 3}}, "neighbours_Å": "O 1.96, O 1.99, O 2.01, O 2.01, O 2.03, O 2.11", "guest's_Bader_charge_e": 1.64, "cell's_moment_μB": 0, "highest_filled_level": {"over_the_film's_valence_edge_eV": -0.13, "share_on_the_guest": 0.31}, "lowest_empty_level": {"over_the_film's_valence_edge_eV": 2.37, "share_on_the_guest": 0.32}, "atoms_within_3.6_Å_of_the_guest_xyz": "O 1.56 0.85 -0.83; O 0.14 1.50 1.29; O 1.47 -1.20 0.66; O -1.64 -0.63 0.98; O -0.39 -1.68 -1.07; O -0.97 1.45 -1.19; Ti -1.20 2.69 0.44; Ti 0.85 -1.54 -2.43; Ti -1.87 -2.39 0.24; O 0.36 0.16 -3.02; Ti 0.82 2.16 -2.02; Ti 1.08 -2.15 2.17; Ti 3.25 0.02 -0.25; O 1.05 -0.55 3.11; O -2.82 1.68 0.72; Ti 1.50 1.44 2.64; O -0.56 -2.86 1.70; O 2.53 -1.40 -1.85; O 0.38 3.39 -0.67; O 2.99 0.63 1.68; Ti -2.88 0.23 2.12"}, "cell 2": {"from_its_crystal_eV": 0.4, "charge_correction_in_that_eV": 0.44, "film's_bonds_changed": {"broken": {"Ti–O": 1}}, "neighbours_Å": "O 1.98, O 2.00, O 2.00, O 2.03, O 2.07, O 2.14", "guest's_Bader_charge_e": 1.68, "cell's_moment_μB": 0, "highest_filled_level": {"over_the_film's_valence_edge_eV": -0.24, "share_on_the_guest": 0.25}, "lowest_empty_level": {"over_the_film's_valence_edge_eV": 2.2, "share_on_the_guest": 0.3}, "atoms_within_3.6_Å_of_the_guest_xyz": "O -0.52 -0.68 -1.78; O 0.96 -1.74 0.26; O 1.56 0.29 -1.22; O 0.46 0.80 1.81; O -0.35 2.01 -0.36; O -1.62 -0.68 1.23; O 2.88 0.10 0.76; Ti 2.80 -1.23 -0.58; Ti -0.22 2.80 1.34; Ti 1.01 -0.53 -2.93; O -1.43 -2.83 -0.65; Ti -1.62 0.34 2.83; O -1.91 2.05 1.90; Ti -0.53 2.47 -2.28; Ti 2.27 0.48 2.49; Ti 0.26 -3.43 0.26; O -2.03 1.38 -2.42"}, "cell 3": {"from_its_crystal_eV": 0.75, "charge_correction_in_that_eV": 0.3, "film's_bonds_changed": {"broken": {"Ti–O": 3}, "made": {"Ti–O": 2}}, "neighbours_Å": "O 1.96, O 1.98, O 1.99, O 2.00, O 2.03, O 2.04", "guest's_Bader_charge_e": 1.67, "cell's_moment_μB": 0, "highest_filled_level": {"over_the_film's_valence_edge_eV": -0.19, "share_on_the_guest": 0.32}, "atoms_within_3.6_Å_of_the_guest_xyz": "O -1.31 -1.45 0.12; O -0.39 -0.46 -1.89; O -1.65 1.04 -0.36; O 1.26 1.39 -0.70; O 1.63 -1.11 0.49; O 0.29 0.30 1.99; Ti -2.25 -0.72 -1.45; Ti 0.91 -1.52 2.43; Ti 2.96 0.46 -0.27; Ti 0.69 0.71 -2.96; O 2.20 -0.39 -2.21; Ti -2.48 -1.36 1.57; O -0.73 -2.46 2.17; O -0.31 2.30 -2.53; O 2.88 1.22 1.51; Ti 0.74 3.23 -1.13; Ti 1.39 1.79 2.77"}}}}, "charges_with_no_value": {"−1": "In r²SCAN an electron lies in the film, away from the guest, in most or all of the cells.", "+1": "In r²SCAN an electron lies in the film, away from the guest, in most or all of the cells."}, "run_times": ["the guest's starting places, by geometry alone, 3 runs: 7 to 8 s each on 4 vCPUs (AMD EPYC 9755).", "relaxations with a learned potential, and not DFT, 36 runs (109 atoms): 5 to 22 s each on one shared H100.", "relaxations at each charge, in r²SCAN at the searches' cutoff, in our DFT code, 3 runs (109 atoms): 150 to 172 s each on one H100.", "relaxations at each charge, in r²SCAN at the searches' cutoff, in our DFT code, 12 runs (109 atoms): 345 to 1,578 s each on 4 vCPUs (AMD EPYC 9755).", "relaxations of the film with the guest taken out, in r²SCAN at the searches' cutoff, in our DFT code, 4 runs (108 atoms): 252 to 465 s each on 4 vCPUs (AMD EPYC 9755).", "single points in r²SCAN, with the search for lower states, in our DFT code, 3 runs (108 atoms): 150 to 222 s each on 8 vCPUs (AMD EPYC 9755).", "single points in r²SCAN, then r²SCAN+rVV10, then PBEsol, with the search for lower states, in our DFT code, 15 runs (108 to 109 atoms): 77 to 383 s each on 8 vCPUs (AMD EPYC, AMD EPYC 9755).", "single points in HSE06, then DD-PBE0, with the search for lower states, in our DFT code, 3 runs (108 atoms): 14 to 15 s each on one H200.", "single points in HSE06, then DD-PBE0, with the search for lower states, in our DFT code, 12 runs (109 atoms): 30 to 46 s each on one H100.", "the free atom in r²SCAN, in our DFT code (1 atoms): 597 s on 8 vCPUs (Intel Xeon).", "the free atom in r²SCAN+rVV10, in our DFT code (1 atoms): 1,055 s on 8 vCPUs (Intel Xeon).", "the free atom in PBEsol, in our DFT code (1 atoms): 42 s on 8 vCPUs (AMD EPYC).", "the free atom in HSE06, in our DFT code (1 atoms): 280 s on 8 vCPUs (Intel Xeon).", "the free atom in DD-PBE0, in our DFT code (1 atoms): 83 s on 8 vCPUs (AMD EPYC 9755).", "the guest's own crystal, relaxed in r²SCAN, in our DFT code (1 atoms): 18 s on 8 vCPUs (Intel Xeon).", "the guest's own crystal, relaxed in r²SCAN+rVV10, in our DFT code (1 atoms): 19 s on 8 vCPUs (Intel Xeon).", "the guest's own crystal, relaxed in PBEsol, in our DFT code (1 atoms): 13 s on 8 vCPUs (Intel Xeon)."]}